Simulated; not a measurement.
{"formula": "BaWO4", "space_group": "I4_1/a", "property": "relaxed structure and ground state", "method": {"name": "vdW-DF2", "program": "VASP 6.6.1", "in_general": "The crystal is relaxed with density functional theory in VASP, a plane-wave PAW code, using vdW-DF2, a nonlocal van der Waals functional, with spin. DFT starts from a learned potential's guess (PET-MAD or PET-OMat) where that lies near the starting structure, and from the starting structure too where the guess goes far. A few collinear magnetic orders are tried wherever a moment survives, and the relaxation keeps the starting symmetry unless such an order lowers it. All this is at 0 K, for perfectly ordered crystals, without zero-point energy, spin–orbit coupling or a Hubbard U. VASP gives the energies, forces and stresses, and our own optimiser moves the atoms and the cell, with the stress corrected for the finite cutoff."}, "values": {"volume_Å3_per_atom": 17.96, "density_g_per_cm3": 5.93, "formation_energy_eV_per_atom": -3.062, "band_gap_eV": 4.52, "least_direct_gap_eV": 4.52, "magnetic_order": "none"}, "structure": {"origin_choice": 2, "cell": {"a": 5.748, "c": 13.048}, "sites": [["Ba", "4a", 0, 0.25, 0.125], ["W", "4b", 0, 0.25, 0.625], ["O", "16f", 0.1225, 0.0172, 0.7026]], "relaxed_in": "vdW-DF2", "starting_structure": "a calculated one from the Materials Project", "before_relaxation": {"space_group": "I4_1/a", "origin_choice": 2, "cell": {"a": 5.667, "c": 12.739}, "sites": [["Ba", "4a", 0, 0.25, 0.125], ["W", "4b", 0, 0.25, 0.625], ["O", "16f", 0.1255, 0.0193, 0.7036]]}}, "notes_on_the_results": {"notes": ["Relaxed BaWO₄: space group I4_1/a, 12 atoms in the primitive cell, 17.96 Å³ per atom, 5.93 g/cm³", "Neighbours: Ba has 8 O (4 at 2.81 and 4 at 2.84 Å) [BaO₈ triangular dodecahedron]. W has 4 O at 1.82 Å [WO₄ tetrahedron]. O has 1 W at 1.82 Å and 2 Ba at 2.81 and 2.84 Å.", "Formation energy: −3.062 eV per atom, from bcc Ba (space group Im-3m), bcc W (space group Im-3m) and O₂ molecules.", "Magnetism: no moments survive from a start with parallel spins.", "Band gap (vdW-DF2): 4.52 eV, direct, at Γ."]}, "run_times": {"this_calculation": ["VASP, vdW-DF2 single point, 2 runs (12 atoms): 79 s (32 k-points, spin-polarised, light settings) and 2.2 min (128 k-points) on 16 vCPUs.", "The learned potential PET-OMat, finite-difference Hessian to precondition DFT's relaxation (12 atoms): 8 s on 4 vCPUs (AMD EPYC).", "VASP, vdW-DF2 relaxation (12 atoms, 32 k-points, 3 steps): 2.6 min on 16 vCPUs (Intel Xeon).", "VASP, vdW-DF2 single point with band energies (12 atoms, 4×4×4 k-mesh, bands at 65 k-points): 4.0 min on 16 vCPUs (Intel Xeon).", "Together these used 2.7 vCPU-hours."]}}